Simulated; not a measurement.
{"material": "amorphous B₀.₇Hf₀.₃O₁N₀.₄₃ on GaN", "family": "amorphous insulators on GaN and silicon carbide", "design": {"channel": "GaN", "host": "B", "guest": "Hf", "share": 0.3, "nitrogen": 0.3}, "what": "one periodic stack of amorphous B₀.₇Hf₀.₃O₁N₀.₄₃ and GaN(0001), with two interfaces", "formula": "Ga120Hf16B37H18N145O59", "method": "Quenched from the melt with the learned potential PET-MAD, and partly relaxed in r²SCAN with the channel's inner planes held. The barriers use this stack's line-up, HSE06 edges for the channel, and dielectric-dependent PBE0 edges for the vibrating glass. The channel is two mirrored halves, whose backs are capped with hydrogen and face each other across a gap.", "check_against_measurements": {"summary": "Barriers for holes were compared with 18 photoemission values from three groups, mostly of simple oxides on GaN. A change of insulator within one group's values was 0.63 eV off, against 1.03 eV for predicting no change, but among the metal oxides alone it was hardly better than predicting no change. Barriers for electrons failed the same check (1.6 eV off, no better than no change), and oxynitrides, the interface's own dipole and the other properties are unchecked.", "properties": {"barrier for holes": {"bar": "missed, with an error in a change of 0.63 eV, where 0.5 was allowed and predicting no change gives 1.03", "least_change_taken_as_resolved": "0.65 eV"}}, "failed": {"barrier for electrons": "an error in a change of 1.63 eV, against a bar of 0.50 and 1.60 for predicting no change"}}, "known_limit": "Against 12 measured cases on GaN and SiC, ten of this method's conduction edges were within about 0.8 eV, as often high as low. MgO's was about 3 eV too low, and that of an oxide of Al and Ti 1.5 eV too high. So a change in the barrier for electrons between insulators was no better than predicting none.", "caveats": ["By our own rule, a cell is partly crystallised if its cations' strongest Bragg peak is over half a perfect crystal's. Glassy ones have 0.15 to 0.4 of it, and some lie between.", "The hybrid's gaps of these glasses can miss those of real films by about 2 eV either way. Silica's is 9.9 eV against a measured 8.9 (Afanas'ev and Stesmans, 2000), and MgO's barriers on GaN are 2.3 eV for holes and 0.1 for electrons, against a measured 1.2 and 2.8 (Supardan and colleagues, 2019)."], "quench_ps": 13.8, "partly_crystallised": false, "strongest_bragg_peak_of_the_cations": 0.146, "barriers_ev": {"electrons": 2.158, "holes": 1.113}, "r2scan_gap_at_one_k_point_ev": 1.855, "largest_force_left_ev_angstrom": 0.096, "structure_from_learned_potential": {"lattice_angstrom": [[9.567, 5.524, 0.0], [-9.567, 5.524, 0.0], [0.0, 0.0, 46.886]], "sites_fractional": [["Ga", 0.0106, 0.4993, 0.5956], ["Ga", 0.1609, 0.8246, 0.5978], ["Ga", 0.9996, 0.9997, 0.6004], ["Ga", 0.1642, 0.3271, 0.5962], ["Ga", 0.3347, 0.671, 0.5996], ["Ga", 0.3326, 0.1585, 0.599], ["Ga", 0.4896, 0.496, 0.5989], ["Ga", 0.668, 0.8333, 0.5989], ["Ga", 0.4931, 0.9934, 0.5949], ["Ga", 0.6617, 0.3283, 0.5974], ["Ga", 0.8301, 0.6635, 0.5979], ["Ga", 0.8273, 0.1689, 0.5997], ["N", 0.1715, 0.6675, 0.5824], ["N", 0.3261, 0.9921, 0.5836], ["N", 0.1671, 0.1597, 0.5852], ["N", 0.329, 0.5012, 0.5845], ["N", 0.5027, 0.832, 0.5843], ["N", 0.4952, 0.3317, 0.5857], ["N", 0.6618, 0.6615, 0.5852], ["N", 0.8345, 0.0036, 0.5867], ["N", 0.6601, 0.161, 0.5836], ["N", 0.836, 0.4973, 0.5861], ["N", 0.9954, 0.8324, 0.5852], ["N", 0.9965, 0.3267, 0.5839], ["Ga", 0.1683, 0.6675, 0.5421], ["Ga", 0.3318, 0.9989, 0.5425], ["Ga", 0.1666, 0.1648, 0.5433], ["Ga", 0.3331, 0.5011, 0.5431], ["Ga", 0.5001, 0.8323, 0.5428], ["Ga", 0.4989, 0.3333, 0.5434], ["Ga", 0.6657, 0.6659, 0.5433], ["Ga", 0.834, 0.0009, 0.544], ["Ga", 0.6665, 0.1659, 0.5425], ["Ga", 0.834, 0.5, 0.5433], ["Ga", 0.9997, 0.8338, 0.5434], ["Ga", 0.9993, 0.332, 0.5426], ["N", 0.0, 0.5, 0.5294], ["N", 0.1667, 0.8333, 0.5294], ["N", 0.0, 0.0, 0.5294], ["N", 0.1667, 0.3333, 0.5294], ["N", 0.3333, 0.6667, 0.5294], ["N", 0.3333, 0.1667, 0.5294], ["N", 0.5, 0.5, 0.5294], ["N", 0.6667, 0.8333, 0.5294], ["N", 0.5, 0.0, 0.5294], ["N", 0.6667, 0.3333, 0.5294], ["N", 0.8333, 0.6667, 0.5294], ["N", 0.8333, 0.1667, 0.5294], ["Ga", 0.0, 0.5, 0.4876], ["Ga", 0.1667, 0.8333, 0.4876], ["Ga", 0.0, 0.0, 0.4876], ["Ga", 0.1667, 0.3333, 0.4876], ["Ga", 0.3333, 0.6667, 0.4876], ["Ga", 0.3333, 0.1667, 0.4876], ["Ga", 0.5, 0.5, 0.4876], ["Ga", 0.6667, 0.8333, 0.4876], ["Ga", 0.5, 0.0, 0.4876], ["Ga", 0.6667, 0.3333, 0.4876], ["Ga", 0.8333, 0.6667, 0.4876], ["Ga", 0.8333, 0.1667, 0.4876], ["N", 0.1667, 0.6667, 0.474], ["N", 0.3333, 1.0, 0.474], ["N", 0.1667, 0.1667, 0.474], ["N", 0.3333, 0.5, 0.474], ["N", 0.5, 0.8333, 0.474], ["N", 0.5, 0.3333, 0.474], ["N", 0.6667, 0.6667, 0.474], ["N", 0.8333, 1.0, 0.474], ["N", 0.6667, 0.1667, 0.474], ["N", 0.8333, 0.5, 0.474], ["N", 0.0, 0.8333, 0.474], ["N", 1.0, 0.3333, 0.474], ["Ga", 0.1667, 0.6667, 0.4322], ["Ga", 0.3333, 1.0, 0.4322], ["Ga", 0.1667, 0.1667, 0.4322], ["Ga", 0.3333, 0.5, 0.4322], ["Ga", 0.5, 0.8333, 0.4322], ["Ga", 0.5, 0.3333, 0.4322], ["Ga", 0.6667, 0.6667, 0.4322], ["Ga", 0.8333, 1.0, 0.4322], ["Ga", 0.6667, 0.1667, 0.4322], ["Ga", 0.8333, 0.5, 0.4322], ["Ga", 0.0, 0.8333, 0.4322], ["Ga", 1.0, 0.3333, 0.4322], ["N", 0.0, 0.5, 0.4186], ["N", 0.1667, 0.8333, 0.4186], ["N", 0.0, 0.0, 0.4186], ["N", 0.1667, 0.3333, 0.4186], ["N", 0.3333, 0.6667, 0.4186], ["N", 0.3333, 0.1667, 0.4186], ["N", 0.5, 0.5, 0.4186], ["N", 0.6667, 0.8333, 0.4186], ["N", 0.5, 0.0, 0.4186], ["N", 0.6667, 0.3333, 0.4186], ["N", 0.8333, 0.6667, 0.4186], ["N", 0.8333, 0.1667, 0.4186], ["Ga", 0.0, 0.5, 0.3768], ["Ga", 0.1667, 0.8333, 0.3768], ["Ga", 0.0, 0.0, 0.3768], ["Ga", 0.1667, 0.3333, 0.3768], ["Ga", 0.3333, 0.6667, 0.3768], ["Ga", 0.3333, 0.1667, 0.3768], ["Ga", 0.5, 0.5, 0.3768], ["Ga", 0.6667, 0.8333, 0.3768], ["Ga", 0.5, 0.0, 0.3768], ["Ga", 0.6667, 0.3333, 0.3768], ["Ga", 0.8333, 0.6667, 0.3768], ["Ga", 0.8333, 0.1667, 0.3768], ["N", 0.1667, 0.6667, 0.3632], ["N", 0.3333, 1.0, 0.3632], ["N", 0.1667, 0.1667, 0.3632], ["N", 0.3333, 0.5, 0.3632], ["N", 0.5, 0.8333, 0.3632], ["N", 0.5, 0.3333, 0.3632], ["N", 0.6667, 0.6667, 0.3632], ["N", 0.8333, 1.0, 0.3632], ["N", 0.6667, 0.1667, 0.3632], ["N", 0.8333, 0.5, 0.3632], ["N", 0.0, 0.8333, 0.3632], ["N", 1.0, 0.3333, 0.3632], ["H", 0.3333, 1.0, 0.3414], ["H", 0.1667, 0.1667, 0.3414], ["H", 0.3333, 0.5, 0.3414], ["H", 0.5, 0.8333, 0.3414], ["H", 0.6667, 0.6667, 0.3414], ["H", 0.6667, 0.1667, 0.3414], ["H", 0.8333, 0.5, 0.3414], ["H", 0.0, 0.8333, 0.3414], ["H", 1.0, 0.3333, 0.3414], ["Ga", 0.0033, 0.5022, 0.0014], ["Ga", 0.1679, 0.8318, 0.9995], ["Ga", 0.0016, 0.9982, 0.9998], ["Ga", 0.1707, 0.3322, 0.0004], ["Ga", 0.3385, 0.6698, 0.9981], ["Ga", 0.3349, 0.1661, 0.0029], ["Ga", 0.5013, 0.4993, 0.0021], ["Ga", 0.6625, 0.8239, 0.998], ["Ga", 0.5043, 0.0004, 0.0015], ["Ga", 0.6621, 0.3303, 0.0024], ["Ga", 0.8325, 0.6676, 0.9998], ["Ga", 0.8274, 0.1574, 0.0006], ["N", 0.1713, 0.6669, 0.0137], ["N", 0.3351, 0.9978, 0.0139], ["N", 0.168, 0.1649, 0.0147], ["N", 0.3349, 0.5021, 0.0135], ["N", 0.5029, 0.8338, 0.0135], ["N", 0.4996, 0.3324, 0.0157], ["N", 0.6675, 0.6627, 0.015], ["N", 0.8307, 0.9918, 0.0132], ["N", 0.6669, 0.1681, 0.0148], ["N", 0.8325, 0.4979, 0.0129], ["N", 0.0016, 0.8302, 0.0139], ["N", 0.9982, 0.3297, 0.0119], ["Ga", 0.1684, 0.6675, 0.0553], ["Ga", 0.3333, 0.9991, 0.0557], ["Ga", 0.1664, 0.1661, 0.0559], ["Ga", 0.3336, 0.5008, 0.0552], ["Ga", 0.5008, 0.8327, 0.0551], ["Ga", 0.5, 0.3335, 0.0567], ["Ga", 0.6672, 0.6668, 0.0559], ["Ga", 0.8326, 0.9977, 0.0549], ["Ga", 0.6668, 0.1667, 0.0561], ["Ga", 0.8333, 0.5006, 0.0554], ["Ga", 0.0004, 0.833, 0.0552], ["Ga", 0.9997, 0.3326, 0.0549], ["N", 0.0, 0.5, 0.069], ["N", 0.1667, 0.8333, 0.069], ["N", 0.0, 0.0, 0.069], ["N", 0.1667, 0.3333, 0.069], ["N", 0.3333, 0.6667, 0.069], ["N", 0.3333, 0.1667, 0.069], ["N", 0.5, 0.5, 0.069], ["N", 0.6667, 0.8333, 0.069], ["N", 0.5, 0.0, 0.069], ["N", 0.6667, 0.3333, 0.069], ["N", 0.8333, 0.6667, 0.069], ["N", 0.8333, 0.1667, 0.069], ["Ga", 0.0, 0.5, 0.1108], ["Ga", 0.1667, 0.8333, 0.1108], ["Ga", 0.0, 0.0, 0.1108], ["Ga", 0.1667, 0.3333, 0.1108], ["Ga", 0.3333, 0.6667, 0.1108], ["Ga", 0.3333, 0.1667, 0.1108], ["Ga", 0.5, 0.5, 0.1108], ["Ga", 0.6667, 0.8333, 0.1108], ["Ga", 0.5, 0.0, 0.1108], ["Ga", 0.6667, 0.3333, 0.1108], ["Ga", 0.8333, 0.6667, 0.1108], ["Ga", 0.8333, 0.1667, 0.1108], ["N", 0.1667, 0.6667, 0.1244], ["N", 0.3333, 1.0, 0.1244], ["N", 0.1667, 0.1667, 0.1244], ["N", 0.3333, 0.5, 0.1244], ["N", 0.5, 0.8333, 0.1244], ["N", 0.5, 0.3333, 0.1244], ["N", 0.6667, 0.6667, 0.1244], ["N", 0.8333, 1.0, 0.1244], ["N", 0.6667, 0.1667, 0.1244], ["N", 0.8333, 0.5, 0.1244], ["N", 0.0, 0.8333, 0.1244], ["N", 1.0, 0.3333, 0.1244], ["Ga", 0.1667, 0.6667, 0.1662], ["Ga", 0.3333, 1.0, 0.1662], ["Ga", 0.1667, 0.1667, 0.1662], ["Ga", 0.3333, 0.5, 0.1662], ["Ga", 0.5, 0.8333, 0.1662], ["Ga", 0.5, 0.3333, 0.1662], ["Ga", 0.6667, 0.6667, 0.1662], ["Ga", 0.8333, 1.0, 0.1662], ["Ga", 0.6667, 0.1667, 0.1662], ["Ga", 0.8333, 0.5, 0.1662], ["Ga", 0.0, 0.8333, 0.1662], ["Ga", 1.0, 0.3333, 0.1662], ["N", 0.0, 0.5, 0.1798], ["N", 0.1667, 0.8333, 0.1798], ["N", 0.0, 0.0, 0.1798], ["N", 0.1667, 0.3333, 0.1798], ["N", 0.3333, 0.6667, 0.1798], ["N", 0.3333, 0.1667, 0.1798], ["N", 0.5, 0.5, 0.1798], ["N", 0.6667, 0.8333, 0.1798], ["N", 0.5, 0.0, 0.1798], ["N", 0.6667, 0.3333, 0.1798], ["N", 0.8333, 0.6667, 0.1798], ["N", 0.8333, 0.1667, 0.1798], ["Ga", 0.0, 0.5, 0.2216], ["Ga", 0.1667, 0.8333, 0.2216], ["Ga", 0.0, 0.0, 0.2216], ["Ga", 0.1667, 0.3333, 0.2216], ["Ga", 0.3333, 0.6667, 0.2216], ["Ga", 0.3333, 0.1667, 0.2216], ["Ga", 0.5, 0.5, 0.2216], ["Ga", 0.6667, 0.8333, 0.2216], ["Ga", 0.5, 0.0, 0.2216], ["Ga", 0.6667, 0.3333, 0.2216], ["Ga", 0.8333, 0.6667, 0.2216], ["Ga", 0.8333, 0.1667, 0.2216], ["N", 0.1667, 0.6667, 0.2352], ["N", 0.3333, 1.0, 0.2352], ["N", 0.1667, 0.1667, 0.2352], ["N", 0.3333, 0.5, 0.2352], ["N", 0.5, 0.8333, 0.2352], ["N", 0.5, 0.3333, 0.2352], ["N", 0.6667, 0.6667, 0.2352], ["N", 0.8333, 1.0, 0.2352], ["N", 0.6667, 0.1667, 0.2352], ["N", 0.8333, 0.5, 0.2352], ["N", 0.0, 0.8333, 0.2352], ["N", 1.0, 0.3333, 0.2352], ["H", 0.3333, 1.0, 0.257], ["H", 0.1667, 0.1667, 0.257], ["H", 0.3333, 0.5, 0.257], ["H", 0.5, 0.8333, 0.257], ["H", 0.6667, 0.6667, 0.257], ["H", 0.6667, 0.1667, 0.257], ["H", 0.8333, 0.5, 0.257], ["H", 0.0, 0.8333, 0.257], ["H", 1.0, 0.3333, 0.257], ["Hf", 0.1674, 0.8699, 0.8747], ["B", 0.6199, 0.5034, 0.776], ["N", 0.3907, 0.9031, 0.9045], ["Hf", 0.6322, 0.6612, 0.6584], ["O", 0.7466, 0.5462, 0.7726], ["O", 0.4556, 0.853, 0.8204], ["B", 0.5586, 0.8871, 0.7991], ["B", 0.3273, 0.8479, 0.8171], ["O", 0.0916, 0.5211, 0.6329], ["O", 0.4886, 0.4357, 0.9633], ["O", 0.5725, 0.304, 0.8148], ["O", 0.8172, 0.3787, 0.6707], ["N", 0.2924, 0.8594, 0.7881], ["Hf", 0.0982, 0.2777, 0.8315], ["B", 0.7363, 0.8485, 0.8988], ["O", 0.2176, 0.3164, 0.8967], ["B", 0.0975, 0.6351, 0.6475], ["Hf", 0.1784, 0.6496, 0.9365], ["N", 0.8206, 0.6748, 0.9587], ["O", 0.9908, 0.6475, 0.861], ["O", 0.5909, 0.825, 0.9003], ["B", 0.4431, 0.9977, 0.8798], ["B", 0.4262, 0.5155, 0.7584], ["O", 0.8266, 0.1888, 0.7031], ["N", 0.1844, 0.8423, 0.9585], ["O", 0.0251, 0.9301, 0.6874], ["N", 0.078, 0.6362, 0.7476], ["O", 0.8246, 0.5304, 0.8995], ["O", 0.1868, 0.3184, 0.9623], ["O", 0.3815, 0.0709, 0.87], ["O", 0.2995, 0.4339, 0.7456], ["N", 0.6522, 0.0662, 0.9169], ["Hf", 0.5323, 0.7959, 0.723], ["N", 0.9773, 0.2347, 0.7916], ["B", 0.9769, 0.3285, 0.9216], ["O", 0.5232, 0.0237, 0.9607], ["B", 0.4171, 0.063, 0.6496], ["O", 0.5496, 0.6866, 0.6934], ["O", 0.2879, 0.4249, 0.6949], ["N", 0.031, 0.5999, 0.6755], ["B", 0.8201, 0.7012, 0.7163], ["O", 0.4523, 0.8656, 0.681], ["B", 0.8602, 0.3369, 0.8574], ["O", 0.4568, 0.5683, 0.9267], ["Hf", 0.6111, 0.854, 0.8515], ["N", 0.9882, 0.12, 0.6846], ["O", 0.4619, 0.0868, 0.6779], ["Hf", 0.8185, 0.4811, 0.9403], ["B", 0.0688, 0.1988, 0.7763], ["O", 0.9986, 0.0899, 0.8472], ["O", 0.5181, 0.8906, 0.7714], ["N", 0.3548, 0.6763, 0.9573], ["O", 0.8088, 0.6641, 0.6382], ["N", 0.7416, 0.2363, 0.7926], ["B", 0.6632, 0.2778, 0.8051], ["O", 0.2699, 0.4682, 0.8319], ["Hf", 0.9693, 0.6918, 0.7706], ["B", 0.8578, 0.2332, 0.7909], ["B", 0.6854, 0.1274, 0.8893], ["B", 0.2269, 0.9494, 0.7856], ["O", 0.3537, 0.1221, 0.637], ["O", 0.8164, 0.2124, 0.6376], ["B", 0.7276, 0.0635, 0.7136], ["N", 0.4744, 0.3426, 0.9203], ["N", 0.4811, 0.4496, 0.7783], ["B", 0.47, 0.4589, 0.934], ["B", 0.0123, 0.0271, 0.6679], ["N", 0.2041, 0.0458, 0.912], ["B", 0.2069, 0.4397, 0.8971], ["B", 0.5491, 0.9296, 0.9029], ["Hf", 0.3331, 0.2213, 0.8876], ["O", 0.9774, 0.3345, 0.8509], ["N", 0.7962, 0.8051, 0.9199], ["B", 0.9471, 0.2223, 0.6873], ["O", 0.0918, 0.8963, 0.7803], ["B", 0.9519, 0.6239, 0.8897], ["O", 0.6494, 0.2941, 0.6355], ["B", 0.3508, 0.5548, 0.853], ["B", 0.4777, 0.6698, 0.9485], ["B", 0.4997, 0.002, 0.6904], ["Hf", 0.2506, 0.4812, 0.6572], ["B", 0.1994, 0.6594, 0.7357], ["O", 0.2377, 0.5806, 0.7183], ["N", 0.8862, 0.7816, 0.7379], ["O", 0.3376, 0.7946, 0.7398], ["N", 0.0184, 0.0024, 0.9604], ["Hf", 0.3729, 0.2681, 0.806], ["N", 0.617, 0.7398, 0.9606], ["O", 0.9581, 0.6208, 0.8109], ["O", 0.6733, 0.8269, 0.6381], ["N", 0.1219, 0.7668, 0.6362], ["Hf", 0.9975, 0.8441, 0.9364], ["O", 0.2927, 0.5475, 0.8796], ["B", 0.7592, 0.2899, 0.6474], ["O", 0.3196, 0.0875, 0.7902], ["O", 0.4409, 0.9557, 0.6362], ["Hf", 0.9433, 0.989, 0.7229], ["N", 0.0655, 0.7229, 0.9077], ["O", 0.6782, 0.9067, 0.8097], ["O", 0.4872, 0.6527, 0.8489], ["O", 0.1799, 0.3201, 0.6345], ["O", 0.009, 0.5535, 0.9621], ["O", 0.007, 0.9831, 0.6406], ["O", 0.387, 0.1799, 0.9631], ["O", 0.8298, 0.4272, 0.8428], ["B", 0.7345, 0.7357, 0.9464], ["O", 0.2509, 0.8344, 0.8401], ["Hf", 0.9767, 0.7518, 0.6637], ["B", 0.414, 0.8285, 0.6517], ["O", 0.7761, 0.6453, 0.6917], ["B", 0.9382, 0.966, 0.861], ["O", 0.0463, 0.1307, 0.7517], ["N", 0.3579, 0.6955, 0.6408], ["O", 0.5845, 0.0345, 0.7141], ["O", 0.0204, 0.9066, 0.865], ["O", 0.4674, 0.511, 0.6391], ["N", 0.5757, 0.0104, 0.871], ["B", 0.6582, 0.073, 0.9479], ["B", 0.9553, 0.4479, 0.6768], ["B", 0.9258, 0.565, 0.8365], ["O", 0.7708, 0.2544, 0.8782], ["Hf", 0.3397, 0.0008, 0.9392], ["O", 0.6377, 0.3361, 0.9604], ["N", 0.7955, 0.9034, 0.871], ["O", 0.867, 0.3398, 0.9313], ["O", 0.0243, 0.3676, 0.6805], ["N", 0.743, 0.9521, 0.724], ["N", 0.1095, 0.4555, 0.9148], ["B", 0.4974, 0.3115, 0.952], ["O", 0.7693, 0.1056, 0.9639], ["O", 0.505, 0.6533, 0.7521], ["Hf", 0.1072, 0.1724, 0.935], ["B", 0.2721, 0.4766, 0.7195], ["B", 0.3776, 0.851, 0.7667], ["O", 0.1847, 0.2377, 0.7933], ["O", 0.9598, 0.1976, 0.9187], ["O", 0.3058, 0.2538, 0.8455]]}, "structure_after_r2scan": {"lattice_angstrom": [[9.567, 5.524, 0.0], [-9.567, 5.524, 0.0], [0.0, 0.0, 46.886]], "sites_fractional": [["Ga", 0.0082, 0.5006, 0.5958], ["Ga", 0.1609, 0.8268, 0.5981], ["Ga", 0.9987, 0.0014, 0.6007], ["Ga", 0.166, 0.3311, 0.5971], ["Ga", 0.334, 0.6702, 0.6001], ["Ga", 0.3322, 0.1599, 0.5988], ["Ga", 0.4931, 0.4977, 0.5984], ["Ga", 0.667, 0.8344, 0.5989], ["Ga", 0.4927, 0.9942, 0.5952], ["Ga", 0.6597, 0.3273, 0.5973], ["Ga", 0.8295, 0.6662, 0.5979], ["Ga", 0.8278, 0.1709, 0.6], ["N", 0.1707, 0.6682, 0.5828], ["N", 0.3266, 0.9935, 0.5834], ["N", 0.1666, 0.1626, 0.5857], ["N", 0.3305, 0.5024, 0.5845], ["N", 0.501, 0.8323, 0.5845], ["N", 0.4951, 0.3313, 0.5851], ["N", 0.6632, 0.6647, 0.5845], ["N", 0.8344, 0.0053, 0.5868], ["N", 0.6603, 0.1608, 0.5836], ["N", 0.8338, 0.4981, 0.5862], ["N", 0.9956, 0.8349, 0.5851], ["N", 0.9972, 0.3289, 0.5842], ["Ga", 0.1685, 0.6678, 0.5424], ["Ga", 0.3319, 0.999, 0.5425], ["Ga", 0.1665, 0.1654, 0.5436], ["Ga", 0.3331, 0.5013, 0.5433], ["Ga", 0.4998, 0.8323, 0.543], ["Ga", 0.4988, 0.3332, 0.5433], ["Ga", 0.666, 0.6665, 0.5432], ["Ga", 0.834, 0.0012, 0.5442], ["Ga", 0.6664, 0.1656, 0.5425], ["Ga", 0.8336, 0.5002, 0.5434], ["Ga", 0.9997, 0.8342, 0.5435], ["Ga", 0.9994, 0.3322, 0.5429], ["N", 0.0, 0.5, 0.5294], ["N", 0.1667, 0.8333, 0.5294], ["N", 0.0, 0.0, 0.5294], ["N", 0.1667, 0.3333, 0.5294], ["N", 0.3333, 0.6667, 0.5294], ["N", 0.3333, 0.1667, 0.5294], ["N", 0.5, 0.5, 0.5294], ["N", 0.6667, 0.8333, 0.5294], ["N", 0.5, 0.0, 0.5294], ["N", 0.6667, 0.3333, 0.5294], ["N", 0.8333, 0.6667, 0.5294], ["N", 0.8333, 0.1667, 0.5294], ["Ga", 0.0, 0.5, 0.4876], ["Ga", 0.1667, 0.8333, 0.4876], ["Ga", 0.0, 0.0, 0.4876], ["Ga", 0.1667, 0.3333, 0.4876], ["Ga", 0.3333, 0.6667, 0.4876], ["Ga", 0.3333, 0.1667, 0.4876], ["Ga", 0.5, 0.5, 0.4876], ["Ga", 0.6667, 0.8333, 0.4876], ["Ga", 0.5, 0.0, 0.4876], ["Ga", 0.6667, 0.3333, 0.4876], ["Ga", 0.8333, 0.6667, 0.4876], ["Ga", 0.8333, 0.1667, 0.4876], ["N", 0.1667, 0.6667, 0.474], ["N", 0.3333, 1.0, 0.474], ["N", 0.1667, 0.1667, 0.474], ["N", 0.3333, 0.5, 0.474], ["N", 0.5, 0.8333, 0.474], ["N", 0.5, 0.3333, 0.474], ["N", 0.6667, 0.6667, 0.474], ["N", 0.8333, 1.0, 0.474], ["N", 0.6667, 0.1667, 0.474], ["N", 0.8333, 0.5, 0.474], ["N", 0.0, 0.8333, 0.474], ["N", 1.0, 0.3333, 0.474], ["Ga", 0.1667, 0.6667, 0.4322], ["Ga", 0.3333, 1.0, 0.4322], ["Ga", 0.1667, 0.1667, 0.4322], ["Ga", 0.3333, 0.5, 0.4322], ["Ga", 0.5, 0.8333, 0.4322], ["Ga", 0.5, 0.3333, 0.4322], ["Ga", 0.6667, 0.6667, 0.4322], ["Ga", 0.8333, 1.0, 0.4322], ["Ga", 0.6667, 0.1667, 0.4322], ["Ga", 0.8333, 0.5, 0.4322], ["Ga", 0.0, 0.8333, 0.4322], ["Ga", 1.0, 0.3333, 0.4322], ["N", 0.0, 0.5, 0.4186], ["N", 0.1667, 0.8333, 0.4186], ["N", 0.0, 0.0, 0.4186], ["N", 0.1667, 0.3333, 0.4186], ["N", 0.3333, 0.6667, 0.4186], ["N", 0.3333, 0.1667, 0.4186], ["N", 0.5, 0.5, 0.4186], ["N", 0.6667, 0.8333, 0.4186], ["N", 0.5, 0.0, 0.4186], ["N", 0.6667, 0.3333, 0.4186], ["N", 0.8333, 0.6667, 0.4186], ["N", 0.8333, 0.1667, 0.4186], ["Ga", 0.0, 0.5, 0.3768], ["Ga", 0.1667, 0.8333, 0.3768], ["Ga", 0.0, 0.0, 0.3768], ["Ga", 0.1667, 0.3333, 0.3768], ["Ga", 0.3333, 0.6667, 0.3768], ["Ga", 0.3333, 0.1667, 0.3768], ["Ga", 0.5, 0.5, 0.3768], ["Ga", 0.6667, 0.8333, 0.3768], ["Ga", 0.5, 0.0, 0.3768], ["Ga", 0.6667, 0.3333, 0.3768], ["Ga", 0.8333, 0.6667, 0.3768], ["Ga", 0.8333, 0.1667, 0.3768], ["N", 0.1667, 0.6667, 0.3632], ["N", 0.3333, 1.0, 0.3632], ["N", 0.1667, 0.1667, 0.3632], ["N", 0.3333, 0.5, 0.3632], ["N", 0.5, 0.8333, 0.3632], ["N", 0.5, 0.3333, 0.3632], ["N", 0.6667, 0.6667, 0.3632], ["N", 0.8333, 1.0, 0.3632], ["N", 0.6667, 0.1667, 0.3632], ["N", 0.8333, 0.5, 0.3632], ["N", 0.0, 0.8333, 0.3632], ["N", 1.0, 0.3333, 0.3632], ["H", 0.3333, 1.0, 0.3414], ["H", 0.1667, 0.1667, 0.3414], ["H", 0.3333, 0.5, 0.3414], ["H", 0.5, 0.8333, 0.3414], ["H", 0.6667, 0.6667, 0.3414], ["H", 0.6667, 0.1667, 0.3414], ["H", 0.8333, 0.5, 0.3414], ["H", 0.0, 0.8333, 0.3414], ["H", 1.0, 0.3333, 0.3414], ["Ga", 0.004, 0.506, 0.0008], ["Ga", 0.1698, 0.8364, 0.9987], ["Ga", 0.0039, 0.0035, 0.9989], ["Ga", 0.1725, 0.3362, 0.0004], ["Ga", 0.3393, 0.6733, 0.9978], ["Ga", 0.3372, 0.1705, 0.0026], ["Ga", 0.5025, 0.5028, 0.0021], ["Ga", 0.663, 0.827, 0.9982], ["Ga", 0.5065, 0.0042, 0.001], ["Ga", 0.6645, 0.3343, 0.002], ["Ga", 0.8338, 0.6717, 0.9994], ["Ga", 0.8289, 0.1617, 0.0002], ["N", 0.1721, 0.6704, 0.0133], ["N", 0.3374, 0.002, 0.0136], ["N", 0.1701, 0.1688, 0.0145], ["N", 0.3368, 0.5059, 0.0136], ["N", 0.5041, 0.8376, 0.0135], ["N", 0.5019, 0.3362, 0.0156], ["N", 0.6688, 0.6661, 0.015], ["N", 0.8322, 0.996, 0.0129], ["N", 0.6683, 0.1716, 0.0147], ["N", 0.834, 0.5021, 0.0129], ["N", 0.0034, 0.8349, 0.0134], ["N", 0.9997, 0.3336, 0.0119], ["Ga", 0.1685, 0.668, 0.055], ["Ga", 0.3336, 0.9995, 0.0554], ["Ga", 0.1665, 0.1664, 0.0557], ["Ga", 0.3338, 0.5014, 0.0552], ["Ga", 0.5008, 0.8334, 0.055], ["Ga", 0.5002, 0.3338, 0.0565], ["Ga", 0.6675, 0.6671, 0.0558], ["Ga", 0.8329, 0.9983, 0.0546], ["Ga", 0.6667, 0.1671, 0.056], ["Ga", 0.8334, 0.501, 0.0552], ["Ga", 0.0006, 0.8337, 0.0548], ["Ga", 0.9998, 0.3331, 0.0547], ["N", 0.0, 0.5, 0.069], ["N", 0.1667, 0.8333, 0.069], ["N", 0.0, 0.0, 0.069], ["N", 0.1667, 0.3333, 0.069], ["N", 0.3333, 0.6667, 0.069], ["N", 0.3333, 0.1667, 0.069], ["N", 0.5, 0.5, 0.069], ["N", 0.6667, 0.8333, 0.069], ["N", 0.5, 0.0, 0.069], ["N", 0.6667, 0.3333, 0.069], ["N", 0.8333, 0.6667, 0.069], ["N", 0.8333, 0.1667, 0.069], ["Ga", 0.0, 0.5, 0.1108], ["Ga", 0.1667, 0.8333, 0.1108], ["Ga", 0.0, 0.0, 0.1108], ["Ga", 0.1667, 0.3333, 0.1108], ["Ga", 0.3333, 0.6667, 0.1108], ["Ga", 0.3333, 0.1667, 0.1108], ["Ga", 0.5, 0.5, 0.1108], ["Ga", 0.6667, 0.8333, 0.1108], ["Ga", 0.5, 0.0, 0.1108], ["Ga", 0.6667, 0.3333, 0.1108], ["Ga", 0.8333, 0.6667, 0.1108], ["Ga", 0.8333, 0.1667, 0.1108], ["N", 0.1667, 0.6667, 0.1244], ["N", 0.3333, 1.0, 0.1244], ["N", 0.1667, 0.1667, 0.1244], ["N", 0.3333, 0.5, 0.1244], ["N", 0.5, 0.8333, 0.1244], ["N", 0.5, 0.3333, 0.1244], ["N", 0.6667, 0.6667, 0.1244], ["N", 0.8333, 1.0, 0.1244], ["N", 0.6667, 0.1667, 0.1244], ["N", 0.8333, 0.5, 0.1244], ["N", 0.0, 0.8333, 0.1244], ["N", 1.0, 0.3333, 0.1244], ["Ga", 0.1667, 0.6667, 0.1662], ["Ga", 0.3333, 1.0, 0.1662], ["Ga", 0.1667, 0.1667, 0.1662], ["Ga", 0.3333, 0.5, 0.1662], ["Ga", 0.5, 0.8333, 0.1662], ["Ga", 0.5, 0.3333, 0.1662], ["Ga", 0.6667, 0.6667, 0.1662], ["Ga", 0.8333, 1.0, 0.1662], ["Ga", 0.6667, 0.1667, 0.1662], ["Ga", 0.8333, 0.5, 0.1662], ["Ga", 0.0, 0.8333, 0.1662], ["Ga", 1.0, 0.3333, 0.1662], ["N", 0.0, 0.5, 0.1798], ["N", 0.1667, 0.8333, 0.1798], ["N", 0.0, 0.0, 0.1798], ["N", 0.1667, 0.3333, 0.1798], ["N", 0.3333, 0.6667, 0.1798], ["N", 0.3333, 0.1667, 0.1798], ["N", 0.5, 0.5, 0.1798], ["N", 0.6667, 0.8333, 0.1798], ["N", 0.5, 0.0, 0.1798], ["N", 0.6667, 0.3333, 0.1798], ["N", 0.8333, 0.6667, 0.1798], ["N", 0.8333, 0.1667, 0.1798], ["Ga", 0.0, 0.5, 0.2216], ["Ga", 0.1667, 0.8333, 0.2216], ["Ga", 0.0, 0.0, 0.2216], ["Ga", 0.1667, 0.3333, 0.2216], ["Ga", 0.3333, 0.6667, 0.2216], ["Ga", 0.3333, 0.1667, 0.2216], ["Ga", 0.5, 0.5, 0.2216], ["Ga", 0.6667, 0.8333, 0.2216], ["Ga", 0.5, 0.0, 0.2216], ["Ga", 0.6667, 0.3333, 0.2216], ["Ga", 0.8333, 0.6667, 0.2216], ["Ga", 0.8333, 0.1667, 0.2216], ["N", 0.1667, 0.6667, 0.2352], ["N", 0.3333, 1.0, 0.2352], ["N", 0.1667, 0.1667, 0.2352], ["N", 0.3333, 0.5, 0.2352], ["N", 0.5, 0.8333, 0.2352], ["N", 0.5, 0.3333, 0.2352], ["N", 0.6667, 0.6667, 0.2352], ["N", 0.8333, 1.0, 0.2352], ["N", 0.6667, 0.1667, 0.2352], ["N", 0.8333, 0.5, 0.2352], ["N", 0.0, 0.8333, 0.2352], ["N", 1.0, 0.3333, 0.2352], ["H", 0.3333, 1.0, 0.257], ["H", 0.1667, 0.1667, 0.257], ["H", 0.3333, 0.5, 0.257], ["H", 0.5, 0.8333, 0.257], ["H", 0.6667, 0.6667, 0.257], ["H", 0.6667, 0.1667, 0.257], ["H", 0.8333, 0.5, 0.257], ["H", 0.0, 0.8333, 0.257], ["H", 1.0, 0.3333, 0.257], ["Hf", 0.1733, 0.8849, 0.8751], ["B", 0.6185, 0.504, 0.7732], ["N", 0.3911, 0.9166, 0.9031], ["Hf", 0.629, 0.665, 0.6584], ["O", 0.7433, 0.5405, 0.7686], ["O", 0.4564, 0.8603, 0.8204], ["B", 0.561, 0.8967, 0.7992], ["B", 0.3323, 0.864, 0.817], ["O", 0.0768, 0.5243, 0.6335], ["O", 0.4938, 0.4445, 0.9635], ["O", 0.5701, 0.319, 0.8155], ["O", 0.8071, 0.385, 0.6695], ["N", 0.3002, 0.8791, 0.7881], ["Hf", 0.1037, 0.2889, 0.8324], ["B", 0.7353, 0.8593, 0.8991], ["O", 0.2282, 0.331, 0.8964], ["B", 0.0867, 0.6414, 0.6479], ["Hf", 0.179, 0.657, 0.9363], ["N", 0.8232, 0.6831, 0.9584], ["O", 0.9933, 0.6629, 0.8601], ["O", 0.5913, 0.8368, 0.9007], ["B", 0.4476, 0.0119, 0.8786], ["B", 0.4251, 0.5242, 0.7583], ["O", 0.8151, 0.1936, 0.7027], ["N", 0.1864, 0.85, 0.958], ["O", 0.0262, 0.9455, 0.6884], ["N", 0.0795, 0.6504, 0.7473], ["O", 0.8238, 0.5444, 0.8984], ["O", 0.1932, 0.329, 0.9623], ["O", 0.3929, 0.0908, 0.8688], ["O", 0.2936, 0.4474, 0.7469], ["N", 0.6542, 0.0802, 0.9164], ["Hf", 0.5263, 0.7978, 0.7222], ["N", 0.9759, 0.2534, 0.7938], ["B", 0.9851, 0.3421, 0.92], ["O", 0.5268, 0.0301, 0.9604], ["B", 0.4076, 0.0604, 0.6495], ["O", 0.5375, 0.6841, 0.6928], ["O", 0.271, 0.4239, 0.6964], ["N", 0.0213, 0.6083, 0.6757], ["B", 0.8178, 0.7152, 0.7163], ["O", 0.4416, 0.8645, 0.6814], ["B", 0.871, 0.3524, 0.8573], ["O", 0.4594, 0.5764, 0.9268], ["Hf", 0.614, 0.8635, 0.8513], ["N", 0.9813, 0.1301, 0.6844], ["O", 0.4467, 0.0829, 0.678], ["Hf", 0.8196, 0.4893, 0.9388], ["B", 0.0611, 0.2147, 0.7771], ["O", 0.9969, 0.0978, 0.8464], ["O", 0.5209, 0.8994, 0.7715], ["N", 0.3563, 0.6844, 0.9571], ["O", 0.8112, 0.6764, 0.6377], ["N", 0.7255, 0.2254, 0.7967], ["B", 0.6561, 0.282, 0.8076], ["O", 0.2806, 0.4786, 0.8306], ["Hf", 0.9661, 0.7031, 0.7693], ["B", 0.8497, 0.2387, 0.7941], ["B", 0.6908, 0.1401, 0.8886], ["B", 0.2296, 0.9632, 0.7843], ["O", 0.3435, 0.118, 0.6366], ["O", 0.8183, 0.2185, 0.6378], ["B", 0.7179, 0.0663, 0.7129], ["N", 0.4805, 0.3532, 0.9207], ["N", 0.481, 0.4562, 0.7768], ["B", 0.4749, 0.4685, 0.9343], ["B", 0.0092, 0.0378, 0.6686], ["N", 0.2141, 0.0593, 0.9114], ["B", 0.216, 0.4533, 0.8965], ["B", 0.551, 0.9431, 0.902], ["Hf", 0.3422, 0.2342, 0.8869], ["O", 0.9925, 0.3548, 0.8532], ["N", 0.7958, 0.8132, 0.9199], ["B", 0.9362, 0.2288, 0.6874], ["O", 0.0957, 0.9086, 0.7777], ["B", 0.9529, 0.637, 0.8888], ["O", 0.6373, 0.2806, 0.6349], ["B", 0.3589, 0.5649, 0.8519], ["B", 0.4796, 0.678, 0.9484], ["B", 0.4877, 0.0008, 0.6907], ["Hf", 0.2237, 0.4847, 0.66], ["B", 0.202, 0.6751, 0.7357], ["O", 0.2411, 0.5968, 0.718], ["N", 0.8802, 0.794, 0.7384], ["O", 0.3392, 0.8088, 0.7399], ["N", 0.026, 0.0149, 0.9595], ["Hf", 0.3686, 0.2796, 0.8054], ["N", 0.6183, 0.7471, 0.9606], ["O", 0.9529, 0.6374, 0.8101], ["O", 0.6665, 0.8299, 0.6378], ["N", 0.1208, 0.7757, 0.6366], ["Hf", 0.9959, 0.8518, 0.9357], ["O", 0.2974, 0.559, 0.8781], ["B", 0.753, 0.2892, 0.6472], ["O", 0.3197, 0.1025, 0.789], ["O", 0.4353, 0.9546, 0.6363], ["Hf", 0.9392, 0.0016, 0.7235], ["N", 0.0658, 0.7318, 0.9074], ["O", 0.6813, 0.9169, 0.8098], ["O", 0.4967, 0.6613, 0.8488], ["O", 0.1794, 0.3352, 0.6357], ["O", 0.0083, 0.5577, 0.9618], ["O", 0.0026, 0.9879, 0.6412], ["O", 0.3912, 0.1883, 0.963], ["O", 0.8409, 0.4403, 0.8416], ["B", 0.7353, 0.7431, 0.9462], ["O", 0.2555, 0.8532, 0.8399], ["Hf", 0.9764, 0.7694, 0.6634], ["B", 0.4066, 0.8271, 0.652], ["O", 0.778, 0.6617, 0.6913], ["B", 0.9397, 0.9785, 0.8619], ["O", 0.0295, 0.1481, 0.752], ["N", 0.351, 0.6927, 0.6414], ["O", 0.575, 0.0371, 0.7139], ["O", 0.0234, 0.9219, 0.8675], ["O", 0.4861, 0.5102, 0.6375], ["N", 0.5798, 0.0211, 0.8706], ["B", 0.6628, 0.086, 0.9473], ["B", 0.943, 0.4567, 0.6769], ["B", 0.929, 0.5802, 0.8357], ["O", 0.7734, 0.2645, 0.8764], ["Hf", 0.3438, 0.0097, 0.9391], ["O", 0.6432, 0.3447, 0.9604], ["N", 0.7972, 0.9173, 0.8717], ["O", 0.8734, 0.3554, 0.928], ["O", 0.0129, 0.3768, 0.6815], ["N", 0.7358, 0.9548, 0.7219], ["N", 0.1182, 0.4684, 0.9142], ["B", 0.5021, 0.3205, 0.952], ["O", 0.7761, 0.124, 0.963], ["O", 0.5069, 0.661, 0.7515], ["Hf", 0.117, 0.1866, 0.9343], ["B", 0.2657, 0.4851, 0.7206], ["B", 0.3825, 0.8655, 0.7668], ["O", 0.1807, 0.2487, 0.7927], ["O", 0.9689, 0.2111, 0.918], ["O", 0.299, 0.2592, 0.8452]]}, "definitions": "The barrier for holes is the channel's valence edge less the insulator's, and that for electrons is the insulator's conduction edge less the channel's. By our own rule, the glass's valence edge passes over one filled level for every 20 anions, which in oxides usually puts it 0.2 to 0.7 eV under the highest, and with nitrogen can put it further. Its conduction edge passes over up to as many empty levels that are spread over fewer than ten atoms.", "run_times": ["r²SCAN and HSE06 on the channel's crystal (4 atoms): 11 s on 16 vCPUs (Intel Xeon).", "melt, quench and vibrations of the glass with PET-MAD, 6 runs (122 atoms): 2,668 to 2,915 s each on 4 vCPUs (AMD EPYC).", "r²SCAN relaxation of the glass in the DFT code, 6 runs (122 atoms): 206 to 900 s each on 16 vCPUs (AMD EPYC).", "levels of the glass in the DFT code, once with HSE06 and twice with dielectric-dependent PBE0, 6 runs (122 atoms): 377 to 585 s each on 16 vCPUs (AMD EPYC, Intel Xeon).", "melt and quench of the insulator on the channel with PET-MAD, 10 runs (305 atoms): 1,310 to 2,922 s each on 16 vCPUs (AMD EPYC).", "r²SCAN relaxation of the stack in the DFT code, 10 runs (395 atoms): 509 to 1,805 s each on 16 vCPUs (Intel Xeon)."]}